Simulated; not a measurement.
{"formula": "Cu2CdSiSe2S2", "space_group": "Fmm2", "property": "orbital make-up of the electronic states", "method": {"name": "r²SCAN, with Löwdin's projections of the states", "program": "our DFT code", "known_error": "In our tests on 61 crystals, our DFT code and VASP agreed within 0.05 eV on a centre and 1 point on a share nine times in ten, but another choice of orbitals often changes a share by 10 to 60% of itself, and typically moves a centre by 0.1 eV, or by 0.3 for an early metal's d and 0.7 for a metal's p."}, "notes": ["Our DFT code projects the states on free atoms' orbitals, made orthogonal by Löwdin's method, and our own script averages over energy, so counts and shares are approximate.", "A shell's centre is the mean energy of the middle 80% of its filled states, over all its element's atoms, and its marks are the means around their 10% and 90% points. Its count includes its share of the bonds, so a formally empty shell has one too.", "In our tests against measurement (in arXiv:1505.05245 and arXiv:2007.11150), r²SCAN put the d states of Zn and Cd 1.6 to 3.2 eV too high.", "Energies are from the valence-band top, and states are counted down to −12 eV, or −17 for Cd 4d, Si 3p, Se 4p and S 3p. A shell may have gaps between its marks, so its centre is a mean and needn't be a level. Weight in a distant band can pull a mark far out, and the centre too.", "The shares of the highest filled and the lowest empty state are means over any states that are degenerate with them. Those within 0.3 eV can differ, since a flatter band nearby can outweigh that state.", "These states are calculated without spin–orbit coupling, which would split Se 4p.", "The remaining notes are on the crystal's structure and ground state.", "r²SCAN puts Cu's and Ag's filled d levels too high, so such a compound's gap is typically 0.6 to 1.1 eV too narrow, and can close."], "caution": "Some of these results are doubtful; see the notes after them.", "values": {"filled_shells": {"Cu 3d": {"electrons_per_atom": 9.8, "centre_eV": -1.68, "lower_mark_eV": -3.6, "upper_mark_eV": -0.6}, "Cd 4d": {"electrons_per_atom": 10.0, "centre_eV": -8.99, "lower_mark_eV": -9.2, "upper_mark_eV": -8.5}, "Si 3p": {"electrons_per_atom": 2.2, "centre_eV": null, "lower_mark_eV": null, "upper_mark_eV": -2.5}, "Se 4p": {"electrons_per_atom": 4.8, "centre_eV": -3.59, "lower_mark_eV": -6.3, "upper_mark_eV": -0.8}, "S 3p": {"electrons_per_atom": 4.9, "centre_eV": -4.2, "lower_mark_eV": -6.8, "upper_mark_eV": -1.2}}, "shares_within_0.3_eV_of_the_valence_band_top_percent": {"Cu 3d": 50, "Se 4p": 30, "S 3p": 16, "Si 3p": 1, "the rest": 4}, "shares_within_0.3_eV_of_the_conduction_band_bottom_percent": {"Se 4p": 11, "S 3p": 5, "Cu 3d": 5, "Si 3p": 1, "the rest": 78}, "shares_of_the_highest_filled_state_percent": {"Cu 3d": 52, "S 3p": 29, "Se 4p": 15, "the rest": 3}, "shares_of_the_lowest_empty_state_percent": {"Se 4p": 9, "Cu 3d": 4, "S 3p": 1, "the rest": 85}}, "structure": {"cell": {"a": 7.89, "b": 7.926, "c": 10.578}, "sites": [["Cu", "8b", 0.25, 0.25, 0], ["Cd", "4a", 0, 0, 0.2286], ["Si", "4a", 0, 0, 0.7305], ["Se", "8c", 0, 0.2241, 0.8669], ["S", "8d", 0.2169, 0, 0.6061]], "relaxed_in": "r²SCAN", "starting_structure": "a calculated one from the Open Quantum Materials Database"}, "ground_state": {"method": "r²SCAN", "program": "our DFT code", "energy_above_hull_meV_per_atom": 15, "magnetic_order": "none"}, "notes_on_the_results": {"notes": ["Part of Si 3p lies far down, among the s bands, which pull its lower mark down to −14.0 eV, and can pull its centre too, which comes out at −7.34 eV, so neither is given as a value.", "The rest of the states lies in shells that aren't named, such as most elements' outer s, or in no orbital, as between the atoms. At the conduction-band bottom it is so large that the named shells are a poor description. Most metals' empty p shells aren't projected on, so their neighbours' counts and shares take in part of that weight."]}, "run_times": {"this_property": ["Our DFT code, r²SCAN single point with density of states (8 atoms, 5×5×5 k-mesh, 11×11×11 k-mesh for the density of states): 21 s on 16 vCPUs (AMD EPYC)."]}}